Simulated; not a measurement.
{"formula": "Cu2ZnTeO6", "space_group": "C2/c", "property": "band gap and magnetic moments under pressure", "method": {"name": "r²SCAN, from cells of slightly less and more volume with the shape and atoms relaxed, at 0 K", "program": "dft", "known_error": "In our tests of r²SCAN on nine mostly stiff crystals without moments, the gap's dE/d ln V was on average 1.0 eV from the measured one and its dE/dP 7 meV per GPa, though a soft crystal's error per GPa can be many times that, and those tests say nothing of a magnet's slopes."}, "notes": ["The slopes leave out spin–orbit coupling, which can change them.", "The remaining notes are on the crystal's structure and ground state.", "r²SCAN can choose the wrong magnetic order, or give one to a crystal that really has none."], "caution": "The crystal's structure or ground state is in some doubt; see the notes after the results.", "values": {"gap_slope_with_pressure_meV_per_GPa": 11.6, "gap_slope_with_log_volume_eV": -1.53, "least_direct_gap_slope_with_log_volume_eV": -1.71, "log_moment_slope_with_log_volume": -0.01, "hydrostatic_bulk_modulus_GPa": 132}, "structure": {"cell": {"a": 9.755, "b": 7.592, "c": 7.001, "beta": 104.87}, "sites": [["Cu", "8f", 0.1735, -0.0123, 0.068], ["Zn", "4e", 0, 0.3468, 0.25], ["Te", "4e", 0, 0.7424, 0.25], ["O", "8f", -0.0236, 0.2054, 0.0147], ["O", "8f", 0.1309, 0.4489, 0.8219], ["O", "8f", 0.1546, 0.0888, 0.8163]], "relaxed_in": "r²SCAN", "starting_structure": "a calculated one from the Alexandria database"}, "ground_state": {"method": "r²SCAN", "program": "dft", "energy_above_hull_meV_per_atom": 42, "band_gap_eV": 1.46, "band_gap_with_spin_orbit_eV": 1.45, "magnetic_order": "antiferromagnetic"}, "notes_on_the_results": {"notes": ["With 2% less and more volume (steps of 0.02 in ln V), and the shape and atoms relaxed, in the same magnetic order, the pressure changes by +2.74 and −2.53 GPa, which is a bulk modulus of 132 GPa. Each 1% of volume changes a by 0.50%, b by 0.37% and c by 0.22%, and the angles too.", "The r²SCAN gap changes by +29 meV when squeezed and by −32 meV when stretched, so dE/d ln V is −1.53 eV and dE/dP is 11.6 meV per GPa.", "The least direct gap changes by +32 meV when squeezed and by −36 meV when stretched, so its dE/d ln V is −1.71 eV and its dE/dP is 13.0 meV per GPa.", "The integral of the spin density's size, which is 0.18 μB per atom, changes by 0.00% when squeezed and by −0.04% when stretched, so d ln m/d ln V is −0.01.", "The remaining notes are on the crystal's structure and ground state.", "The crystal's relaxation moved far from the starting structure.", "Without a U, the gap in r²SCAN of a compound with moments on an open d shell can be several times too narrow."]}, "run_times": {"this_property": ["r²SCAN relaxation in a fixed cell, 9 runs (40 atoms, 72 k-points, spin-polarised): from 46 s (2 steps) to 73 s (5 steps) on 16 vCPUs (AMD EPYC), summing to 8.8 min.", "r²SCAN single point with band energies, 3 runs (40 atoms, 72 k-points, bands at 33 k-points, spin-polarised): 36 to 40 s each on 16 vCPUs (AMD EPYC), summing to 1.9 min.", "Together these used 2.9 vCPU-hours."]}}